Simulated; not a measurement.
{"formula": "Ba4Pt3O9", "space_group": "P1", "property": "band gap", "method": {"name": "HSE06, without phonons or spin–orbit coupling, but for the values that name the coupling", "program": "dft", "known_error": "We have no test on such crystals, and in our tests on nine compounds of Pd, Pt or Ir without moments, none an oxide, fluoride or chloride, HSE06 missed the measured gap by 0.3 eV on average, either way."}, "notes": ["If this gap lies between the filled and the empty d levels of Pt, excitations within that shell can absorb light far below it.", "HSE06's band edges were sought on its k-mesh, at points where the ground state's bands lie at or near their edges, and where its own levels pointed to a narrower gap. So a place that symmetry doesn't fix is usually taken from those bands, and is only rough.", "The change that spin–orbit coupling makes to the gap is from HSE06 made self-consistent with it.", "Coordinates of k are in the reciprocal axes of the conventional cell."], "structure": {"cell": {"a": 8.625, "b": 10.062, "c": 10.114, "alpha": 119.44, "beta": 90.03, "gamma": 90.05}, "sites": [["Ba", "1a", 0, 0, 0], ["Ba", "1a", 0.0003, 0.3587, 0.705], ["Ba", "1a", 0.006, 0.7058, 0.3456], ["Ba", "1a", 0.2496, 0.6862, 0.6761], ["Ba", "1a", 0.2521, 0.0129, 0.3415], ["Ba", "1a", 0.2564, 0.3415, 0.0135], ["Ba", "1a", 0.5007, 0.0079, 0.0282], ["Ba", "1a", 0.5036, 0.6773, 0.3383], ["Ba", "1a", 0.5048, 0.3824, 0.6806], ["Ba", "1a", 0.7521, 0.0374, 0.3664], ["Ba", "1a", 0.7526, 0.6886, 0.6647], ["Ba", "1a", 0.7549, 0.3225, 0.0172], ["Pt", "1a", 0.0909, 0.6788, 0.003], ["Pt", "1a", 0.172, 0.0162, 0.6704], ["Pt", "1a", 0.3327, 0.3379, 0.3362], ["Pt", "1a", 0.4133, 0.6797, 0.0039], ["Pt", "1a", 0.5103, 0.0922, 0.7504], ["Pt", "1a", 0.6562, 0.34, 0.3395], ["Pt", "1a", 0.7518, 0.6815, 0.084], ["Pt", "1a", 0.8486, 0.0175, 0.6725], ["Pt", "1a", 0.9945, 0.4174, 0.4133], ["O", "1a", 0.0092, 0.8675, 0.6677], ["O", "1a", 0.0095, 0.0331, 0.53], ["O", "1a", 0.0118, 0.1699, 0.8375], ["O", "1a", 0.1759, 0.4795, 0.326], ["O", "1a", 0.1798, 0.3459, 0.4903], ["O", "1a", 0.2197, 0.1638, 0.1708], ["O", "1a", 0.2509, 0.8271, 0.0068], ["O", "1a", 0.2527, 0.5301, 0.8586], ["O", "1a", 0.2538, 0.6741, 0.1567], ["O", "1a", 0.2846, 0.8511, 0.4972], ["O", "1a", 0.3269, 0.0077, 0.8136], ["O", "1a", 0.327, 0.1707, 0.6794], ["O", "1a", 0.4942, 0.1979, 0.3554], ["O", "1a", 0.4948, 0.5036, 0.4872], ["O", "1a", 0.4963, 0.3361, 0.188], ["O", "1a", 0.5272, 0.69, 0.8354], ["O", "1a", 0.5644, 0.828, 0.1615], ["O", "1a", 0.5699, 0.5312, 0.0076], ["O", "1a", 0.6947, 0.0091, 0.8182], ["O", "1a", 0.6963, 0.178, 0.6872], ["O", "1a", 0.7307, 0.8528, 0.4996], ["O", "1a", 0.774, 0.1623, 0.1764], ["O", "1a", 0.8071, 0.3567, 0.5009], ["O", "1a", 0.8112, 0.4866, 0.3331], ["O", "1a", 0.9348, 0.5326, 0.0115], ["O", "1a", 0.9387, 0.8311, 0.155], ["O", "1a", 0.9765, 0.6792, 0.831]], "relaxed_in": "r²SCAN", "starting_structure": "a calculated one from the Materials Project"}, "values": {"band_gap_eV": 3.38, "gap_type": "indirect", "valence_top_at": "zone-boundary point k = (0.5, 0, −0.5)", "conduction_bottom_at": "Γ", "least_direct_gap_eV": 3.49, "least_direct_gap_at": "near k = (−0.36, 0.07, 0.37)", "band_gap_with_spin_orbit_eV": 3.28, "least_direct_gap_with_spin_orbit_eV": 3.34}, "ground_state": {"method": "r²SCAN", "program": "dft", "energy_above_hull_meV_per_atom": 0, "band_gap_eV": 2.09, "band_gap_with_spin_orbit_eV": 2.01, "magnetic_order": "none"}, "run_times": {"this_property": ["HSE06 single point with band energies, 2 runs (48 atoms, 8 k-points): 85 s (bands at 2 k-points) and 2.4 min (bands at 5 k-points) on 32 vCPUs (AMD EPYC).", "HSE06+SOC single point with band energies (48 atoms, 8 k-points, bands at 2 k-points): 15 min on 32 vCPUs (AMD EPYC).", "Together these used 10 vCPU-hours."]}}